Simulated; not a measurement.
{"formula": "Ba2Nb6O15(TeO3)2", "space_group": "C2/m", "property": "infrared spectrum", "method": {"name": "r²SCAN, from the harmonic vibrations at Γ and the Born charges", "program": "dft", "known_error": "In our tests of r²SCAN on 200 measured infrared and Raman lines of 41 crystals, half of the frequencies were within 1.6% and nine in ten within 7%, soft ones worst, but no intensity was compared with a measurement."}, "notes": ["By symmetry, the optical modes are 26Ag + 19Bg, seen in Raman spectra alone; and 18Au + 27Bu, seen in infrared spectra alone.", "Only a few kinds of bond are examined in naming a mode's motion, so it may also stretch others.", "The lines are at their harmonic, transverse frequencies, and a negative one is imaginary. Stability away from Γ wasn't calculated. Intensities are areas, averaged over directions and for a mole of the formula as it's written. A relative one has the largest as 100, and is null where symmetry forbids the line. Brackets give the direction of the field that is absorbed. Only the main shares of the kinetic energy are given.", "The values leave out spin–orbit coupling.", "The remaining notes are on the crystal's structure and ground state.", "The gap in r²SCAN is typically 20 to 30% too narrow, by our tests."], "caution": "Some of these results are doubtful; see the notes after them.", "structure": {"cell": {"a": 16.757, "b": 5.705, "c": 9.645, "beta": 96.78}, "sites": [["Ba", "4i", 0.1393, 0, 0.5285], ["Nb", "4i", 0.0982, 0, 0.9155], ["Nb", "4i", 0.3234, 0, 0.8308], ["Nb", "4i", 0.4808, 0, 0.3369], ["Te", "4i", 0.2746, 0, 0.2493], ["O", "2a", 0, 0, 0], ["O", "4h", 0, 0.2788, 0.5], ["O", "4i", 0.2095, 0, 0.8496], ["O", "4i", 0.358, 0, 0.3975], ["O", "4i", 0.4183, 0, 0.7209], ["O", "8j", 0.0659, 0.2408, 0.7788], ["O", "8j", 0.145, 0.2489, 0.0535], ["O", "8j", 0.2183, 0.2407, 0.331]], "relaxed_in": "r²SCAN", "starting_structure": "a measured one from the Crystallography Open Database"}, "values": {"infrared_active_lines": 45, "strongest_line_cm-1": null, "as_calculated_for_the_unstable_structure": {"strongest_line_cm-1": 142, "its_intensity_km_per_mol": 5962, "total_intensity_km_per_mol": 62163, "highest_polar_longitudinal_frequency_cm-1": 962, "lines": [{"frequency_cm-1": -28, "symmetry": "Bg", "relative_intensity": null, "raman_active": true, "kinetic_energy": "Nb 51%, O 48%"}, {"frequency_cm-1": 38, "symmetry": "Bg", "relative_intensity": null, "raman_active": true, "kinetic_energy": "O 55%, Nb 38%"}, {"frequency_cm-1": 56, "symmetry": "Bu (⊥ b)", "relative_intensity": 68, "raman_active": false, "kinetic_energy": "Nb 62%, Ba 25%"}, {"frequency_cm-1": 57, "symmetry": "Au (∥ b)", "relative_intensity": 18, "raman_active": false, "kinetic_energy": "O 95%"}, {"frequency_cm-1": 64, "symmetry": "Ag", "relative_intensity": null, "raman_active": true, "kinetic_energy": "Ba 75%, Te 17%"}, {"frequency_cm-1": 71, "symmetry": "Bg", "relative_intensity": null, "raman_active": true, "kinetic_energy": "Ba 49%, Te 35%"}, {"frequency_cm-1": 83, "symmetry": "Ag", "relative_intensity": null, "raman_active": true, "kinetic_energy": "Ba 73%, Te 15%"}, {"frequency_cm-1": 84, "symmetry": "Bu (⊥ b)", "relative_intensity": 37, "raman_active": false, "kinetic_energy": "Ba 48%, O 24%, Nb 21%"}, {"frequency_cm-1": 88, "symmetry": "Au (∥ b)", "relative_intensity": 6, "raman_active": false, "kinetic_energy": "Ba 75%"}, {"frequency_cm-1": 92, "symmetry": "Bu (⊥ b)", "relative_intensity": 24, "raman_active": false, "kinetic_energy": "Ba 65%, O 22%"}, {"frequency_cm-1": 103, "symmetry": "Au (∥ b)", "relative_intensity": 1, "raman_active": false, "kinetic_energy": "O 59%, Te 32%"}, {"frequency_cm-1": 103, "symmetry": "Bg", "relative_intensity": null, "raman_active": true, "kinetic_energy": "Te 36%, Ba 34%, O 19%"}, {"frequency_cm-1": 107, "symmetry": "Ag", "relative_intensity": null, "raman_active": true, "kinetic_energy": "Te 39%, Ba 25%, O 18%"}, {"frequency_cm-1": 108, "symmetry": "Bu (⊥ b)", "relative_intensity": 0, "raman_active": false, "kinetic_energy": "Te 49%, O 31%"}, {"frequency_cm-1": 109, "symmetry": "Bg", "relative_intensity": null, "raman_active": true, "kinetic_energy": "O 79%"}, {"frequency_cm-1": 112, "symmetry": "Au (∥ b)", "relative_intensity": 0, "raman_active": false, "kinetic_energy": "O 60%, Nb 21%, Te 19%"}, {"frequency_cm-1": 115, "symmetry": "Bg", "relative_intensity": null, "raman_active": true, "kinetic_energy": "O 93%"}, {"frequency_cm-1": 116, "symmetry": "Ag", "relative_intensity": null, "raman_active": true, "kinetic_energy": "O 43%, Te 38%"}, {"frequency_cm-1": 118, "symmetry": "Bu (⊥ b)", "relative_intensity": 44, "raman_active": false, "kinetic_energy": "Te 38%, Nb 31%, O 21%"}, {"frequency_cm-1": 126, "symmetry": "Ag", "relative_intensity": null, "raman_active": true, "kinetic_energy": "Te 37%, O 34%, Nb 20%"}, {"frequency_cm-1": 137, "symmetry": "Ag", "relative_intensity": null, "raman_active": true, "kinetic_energy": "Nb 55%, O 36%"}, {"frequency_cm-1": 140, "symmetry": "Bu (⊥ b)", "relative_intensity": 6, "raman_active": false, "kinetic_energy": "O 82%"}, {"frequency_cm-1": 142, "symmetry": "Au (∥ b)", "relative_intensity": 100, "raman_active": false, "kinetic_energy": "O 69%, Nb 29%"}, {"frequency_cm-1": 155, "symmetry": "Au (∥ b)", "relative_intensity": 3, "raman_active": false, "kinetic_energy": "O 87%"}, {"frequency_cm-1": 156, "symmetry": "Bg", "relative_intensity": null, "raman_active": true, "kinetic_energy": "O 93%"}, {"frequency_cm-1": 166, "symmetry": "Ag", "relative_intensity": null, "raman_active": true, "kinetic_energy": "O 65%, Nb 22%"}, {"frequency_cm-1": 186, "symmetry": "Bu (⊥ b)", "relative_intensity": 23, "raman_active": false, "kinetic_energy": "Nb 61%, O 21%, Te 17%"}, {"frequency_cm-1": 193, "symmetry": "Bg", "relative_intensity": null, "raman_active": true, "kinetic_energy": "O 98%"}, {"frequency_cm-1": 200, "symmetry": "Au (∥ b)", "relative_intensity": 37, "raman_active": false, "kinetic_energy": "O 87%"}, {"frequency_cm-1": 200, "symmetry": "Ag", "relative_intensity": null, "raman_active": true, "kinetic_energy": "Nb 65%, O 30%"}, {"frequency_cm-1": 215, "symmetry": "Bu (⊥ b)", "relative_intensity": 30, "raman_active": false, "kinetic_energy": "O 75%, Nb 25%"}, {"frequency_cm-1": 221, "symmetry": "Au (∥ b)", "relative_intensity": 0, "raman_active": false, "kinetic_energy": "O 90%"}, {"frequency_cm-1": 230, "symmetry": "Bu (⊥ b)", "relative_intensity": 8, "raman_active": false, "kinetic_energy": "O 64%, Nb 33%"}, {"frequency_cm-1": 238, "symmetry": "Ag", "relative_intensity": null, "raman_active": true, "kinetic_energy": "O 52%, Nb 45%"}, {"frequency_cm-1": 248, "symmetry": "Au (∥ b)", "relative_intensity": 14, "raman_active": false, "kinetic_energy": "O 54%, Nb 45%"}, {"frequency_cm-1": 248, "symmetry": "Bg", "relative_intensity": null, "raman_active": true, "kinetic_energy": "O 58%, Nb 42%"}, {"frequency_cm-1": 252, "symmetry": "Bu (⊥ b)", "relative_intensity": 13, "raman_active": false, "kinetic_energy": "O 83%"}, {"frequency_cm-1": 255, "symmetry": "Ag", "relative_intensity": null, "raman_active": true, "kinetic_energy": "Nb 60%, O 40%"}, {"frequency_cm-1": 257, "symmetry": "Bg", "relative_intensity": null, "raman_active": true, "kinetic_energy": "O 63%, Nb 31%"}, {"frequency_cm-1": 274, "symmetry": "Bu (⊥ b)", "relative_intensity": 30, "raman_active": false, "kinetic_energy": "O 61%, Nb 36%"}, {"frequency_cm-1": 274, "symmetry": "Bg", "relative_intensity": null, "raman_active": true, "kinetic_energy": "O 90%"}, {"frequency_cm-1": 276, "symmetry": "Bu (⊥ b)", "relative_intensity": 32, "raman_active": false, "kinetic_energy": "O 54%, Nb 45%"}, {"frequency_cm-1": 285, "symmetry": "Au (∥ b)", "relative_intensity": 0, "raman_active": false, "kinetic_energy": "O 97%"}, {"frequency_cm-1": 286, "symmetry": "Ag", "relative_intensity": null, "raman_active": true, "kinetic_energy": "Nb 61%, O 35%"}, {"frequency_cm-1": 296, "symmetry": "Ag", "relative_intensity": null, "raman_active": true, "kinetic_energy": "O 73%, Nb 26%"}, {"frequency_cm-1": 308, "symmetry": "Bg", "relative_intensity": null, "raman_active": true, "kinetic_energy": "Nb 71%, O 28%"}, {"frequency_cm-1": 313, "symmetry": "Au (∥ b)", "relative_intensity": 0, "raman_active": false, "kinetic_energy": "Nb 63%, O 34%"}, {"frequency_cm-1": 313, "symmetry": "Bu (⊥ b)", "relative_intensity": 8, "raman_active": false, "kinetic_energy": "O 78%, Nb 22%"}, {"frequency_cm-1": 320, "symmetry": "Ag", "relative_intensity": null, "raman_active": true, "kinetic_energy": "O 69%, Nb 29%"}, {"frequency_cm-1": 325, "symmetry": "Bu (⊥ b)", "relative_intensity": 10, "raman_active": false, "kinetic_energy": "O 49%, Nb 47%"}, {"frequency_cm-1": 330, "symmetry": "Au (∥ b)", "relative_intensity": 0, "raman_active": false, "kinetic_energy": "O 92%"}, {"frequency_cm-1": 342, "symmetry": "Bg", "relative_intensity": null, "raman_active": true, "kinetic_energy": "O 97%"}, {"frequency_cm-1": 347, "symmetry": "Ag", "relative_intensity": null, "raman_active": true, "kinetic_energy": "O 51%, Nb 49%"}, {"frequency_cm-1": 365, "symmetry": "Bu (⊥ b)", "relative_intensity": 2, "raman_active": false, "kinetic_energy": "O 88%"}, {"frequency_cm-1": 372, "symmetry": "Bu (⊥ b)", "relative_intensity": 0, "raman_active": false, "kinetic_energy": "O 89%"}, {"frequency_cm-1": 374, "symmetry": "Ag", "relative_intensity": null, "raman_active": true, "kinetic_energy": "O 91%"}, {"frequency_cm-1": 378, "symmetry": "Ag", "relative_intensity": null, "raman_active": true, "kinetic_energy": "O 82%, Nb 17%"}, {"frequency_cm-1": 378, "symmetry": "Au (∥ b)", "relative_intensity": 0, "raman_active": false, "kinetic_energy": "O 95%"}, {"frequency_cm-1": 381, "symmetry": "Bg", "relative_intensity": null, "raman_active": true, "kinetic_energy": "O 91%"}, {"frequency_cm-1": 395, "symmetry": "Bu (⊥ b)", "relative_intensity": 13, "raman_active": false, "kinetic_energy": "O 78%, Nb 20%"}, {"frequency_cm-1": 399, "symmetry": "Ag", "relative_intensity": null, "raman_active": true, "kinetic_energy": "O 68%, Nb 31%"}, {"frequency_cm-1": 405, "symmetry": "Au (∥ b)", "relative_intensity": 0, "raman_active": false, "kinetic_energy": "O 98%", "motion": "stretches Nb–O"}, {"frequency_cm-1": 413, "symmetry": "Bg", "relative_intensity": null, "raman_active": true, "kinetic_energy": "O 100%", "motion": "stretches Nb–O"}, {"frequency_cm-1": 417, "symmetry": "Ag", "relative_intensity": null, "raman_active": true, "kinetic_energy": "O 64%, Nb 34%"}, {"frequency_cm-1": 427, "symmetry": "Bu (⊥ b)", "relative_intensity": 4, "raman_active": false, "kinetic_energy": "O 81%, Nb 17%"}, {"frequency_cm-1": 445, "symmetry": "Au (∥ b)", "relative_intensity": 41, "raman_active": false, "kinetic_energy": "O 71%, Nb 29%", "motion": "stretches Nb–O"}, {"frequency_cm-1": 473, "symmetry": "Bu (⊥ b)", "relative_intensity": 66, "raman_active": false, "kinetic_energy": "O 95%", "motion": "stretches Nb–O"}, {"frequency_cm-1": 481, "symmetry": "Bg", "relative_intensity": null, "raman_active": true, "kinetic_energy": "O 99%", "motion": "stretches Nb–O"}, {"frequency_cm-1": 494, "symmetry": "Bu (⊥ b)", "relative_intensity": 30, "raman_active": false, "kinetic_energy": "O 92%", "motion": "stretches Nb–O"}, {"frequency_cm-1": 522, "symmetry": "Ag", "relative_intensity": null, "raman_active": true, "kinetic_energy": "O 91%", "motion": "stretches Nb–O"}, {"frequency_cm-1": 525, "symmetry": "Bu (⊥ b)", "relative_intensity": 97, "raman_active": false, "kinetic_energy": "O 93%", "motion": "stretches Nb–O"}, {"frequency_cm-1": 536, "symmetry": "Bg", "relative_intensity": null, "raman_active": true, "kinetic_energy": "O 99%", "motion": "stretches Nb–O"}, {"frequency_cm-1": 541, "symmetry": "Au (∥ b)", "relative_intensity": 79, "raman_active": false, "kinetic_energy": "O 98%", "motion": "stretches Nb–O"}, {"frequency_cm-1": 556, "symmetry": "Ag", "relative_intensity": null, "raman_active": true, "kinetic_energy": "O 89%", "motion": "stretches Nb–O"}, {"frequency_cm-1": 600, "symmetry": "Bg", "relative_intensity": null, "raman_active": true, "kinetic_energy": "O 91%", "motion": "stretches Nb–O"}, {"frequency_cm-1": 603, "symmetry": "Au (∥ b)", "relative_intensity": 74, "raman_active": false, "kinetic_energy": "O 90%", "motion": "stretches Nb–O"}, {"frequency_cm-1": 610, "symmetry": "Bu (⊥ b)", "relative_intensity": 45, "raman_active": false, "kinetic_energy": "O 90%", "motion": "stretches Nb–O"}, {"frequency_cm-1": 617, "symmetry": "Ag", "relative_intensity": null, "raman_active": true, "kinetic_energy": "O 94%", "motion": "stretches Nb–O"}, {"frequency_cm-1": 631, "symmetry": "Ag", "relative_intensity": null, "raman_active": true, "kinetic_energy": "O 90%", "motion": "stretches Nb–O"}, {"frequency_cm-1": 648, "symmetry": "Au (∥ b)", "relative_intensity": 0, "raman_active": false, "kinetic_energy": "O 87%", "motion": "stretches Te–O and Nb–O"}, {"frequency_cm-1": 651, "symmetry": "Bg", "relative_intensity": null, "raman_active": true, "kinetic_energy": "O 87%", "motion": "stretches Te–O"}, {"frequency_cm-1": 662, "symmetry": "Ag", "relative_intensity": null, "raman_active": true, "kinetic_energy": "O 91%", "motion": "stretches Te–O"}, {"frequency_cm-1": 673, "symmetry": "Bu (⊥ b)", "relative_intensity": 13, "raman_active": false, "kinetic_energy": "O 91%", "motion": "stretches Te–O"}, {"frequency_cm-1": 738, "symmetry": "Bu (⊥ b)", "relative_intensity": 0, "raman_active": false, "kinetic_energy": "O 93%", "motion": "stretches Te–O"}, {"frequency_cm-1": 740, "symmetry": "Ag", "relative_intensity": null, "raman_active": true, "kinetic_energy": "O 93%", "motion": "stretches Te–O"}, {"frequency_cm-1": 825, "symmetry": "Bu (⊥ b)", "relative_intensity": 45, "raman_active": false, "kinetic_energy": "O 96%", "motion": "stretches Nb–O"}, {"frequency_cm-1": 884, "symmetry": "Bu (⊥ b)", "relative_intensity": 17, "raman_active": false, "kinetic_energy": "O 96%", "motion": "stretches Nb–O"}, {"frequency_cm-1": 911, "symmetry": "Ag", "relative_intensity": null, "raman_active": true, "kinetic_energy": "O 95%", "motion": "stretches Nb–O"}, {"frequency_cm-1": 942, "symmetry": "Ag", "relative_intensity": null, "raman_active": true, "kinetic_energy": "O 96%", "motion": "stretches Nb–O"}, {"frequency_cm-1": 957, "symmetry": "Bu (⊥ b)", "relative_intensity": 2, "raman_active": false, "kinetic_energy": "O 97%", "motion": "stretches Nb–O"}]}}, "ground_state": {"method": "r²SCAN", "program": "dft", "energy_above_hull_meV_per_atom": 0, "magnetic_order": "none"}, "notes_on_the_results": {"notes": ["The second strongest line, at 525 cm⁻¹, is 97% as strong as the strongest, so a small error could make them change places. No line or strength counts as a value, since the structure is unstable.", "The Born charges, as means over directions and each element's atoms, are 2.84 for Ba, 7.87 for Nb, 3.35 for Te and −2.84 for O. A line's dipole needn't follow from the mean Born charges, since their principal values run from 5.48 to 9.48 for Nb, from 2.10 to 4.25 for Te and from −8.24 to −1.01 for O.", "An imaginary frequency means that in r²SCAN the crystal would distort along that vibration. Moving the atoms along the vibration at 28i cm⁻¹ would lower the space group to P-1."]}, "run_times": {"this_property": ["r²SCAN DFPT Γ-point phonons, permittivity and Born charges with their ground state (31 atoms, 36 k-points, further k-points of its own for the field's response): 2.5 min on 16 vCPUs (AMD EPYC)."]}}